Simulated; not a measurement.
{"film": "amorphous Na₂Si₂O₅", "guest": "La", "method": "Plane-wave PAW DFT in our DFT code, at Γ, in fixed periodic cells with one added atom of the guest. Many starts were proposed by a learned potential, and r²SCAN found every structure here, with a cutoff of 330 eV, coarse grids and a held total spin. Energies are single points at those structures, with a free spin and the program's search for lower electronic states, in r²SCAN, r²SCAN+rVV10 and PBEsol at 570 eV, and in HSE06 and DD-PBE0 at 510 eV. (The cutoffs are smooth, and the program's warnings quote their upper ends, 10% higher.) Another method may prefer another site, spin or path than r²SCAN's. DD-PBE0 is PBE0 with 1/ε∞ of exact exchange, here 0.44. A full shell with a wide gap was tested for a magnetic state only in r²SCAN. There is no spin–orbit coupling, and no thermal or zero-point term. A cell's highest filled and lowest empty Kohn–Sham levels are given where they lie at the guest, shifted for its images, which can put them outside the gap.", "cells": "The film is modelled by 6 periodic cells, with no surface, which were chosen from 8 for a low energy, a wide gap and few dangling bonds. First the learned potential PET-MAD-S 1.6 quenched them from the melt at a median rate of about 70 K/ps, with springs to keep hot anions from pairing. r²SCAN, in an earlier build of our DFT code, then aged each by keeping whichever of over 100 local disturbances lowered it, and r²SCAN+rVV10 relaxed it to zero stress. This record uses 2 of them.", "check_against_measurements": "We found no measured energy of solution or charge level to check these against. Ten ions' bonds in silica, two silicate glasses and As₂Se₃ were a mean of 3.7% from those in X-ray absorption, and mostly too long, which missed our mark of 3%. The measured ions have compensating charges nearby, which these lack, and six are in a glass of another composition.", "known_errors": "Cells scatter by a median 0.14 eV, and in 10 trials another seed's first search moved the stablest energy by a mean of 0.15 eV (each about 6% of a typical one), and at worst by 0.65 eV. In cells four times as large, 9 energies at charge +1 moved by a mean of 0.02 eV (about 1%), 16 at +2 by 0.10 eV (2%), and 10 at higher charges by 0.25 eV (5%), and at worst by 0.53 eV. About a tenth of charged sites have a potential that is centred away from the guest, and can be further off. VASP's r²SCAN, at the same structures, differed from 21 energies of solution by a mean of 0.04 eV (1.5%). A search twice as hard found a site over 0.1 eV lower for 16 of 81 charges, and ended that much higher for 3. Real films have rarer and deeper sites, and other defects, than a few small cells do, and their density may differ.", "film_alone": {"atoms_in_a_cell": {"Na": 24, "O": 60, "Si": 24}, "density_g_per_cm3": 2.49, "r²SCAN_permittivity_at_Γ_as_a_median_of_three_cells": {"static": 5.92, "optical": 2.27}, "gap_at_Γ_eV": {"r²SCAN": 4.28, "r²SCAN+rVV10": 4.16, "PBEsol": 3.69, "HSE06": 5.36, "DD-PBE0": 8.0}}, "definitions": "An energy of solution is that of moving one atom from its own crystal (fcc La, relaxed in each semilocal method on a dense mesh), or from the vacuum, to the lowest site found in a cell. Any electrons go to or from the middle of that method's gap. A real contact sets another Fermi level, and each eV higher adds the charge × 1 eV, so a negative energy needn't mean that the metal dissolves. A charge is the whole cell's, and needn't be the guest's oxidation state. Its images are corrected by Kumagai and Oba's scheme. Charges from 0 to +3 were tried. A learned potential relaxed over 100 starts in a cell, in its voids and its bonds, and at each charge r²SCAN relaxed the lowest few and some others. In cell 1 r²SCAN also started from low sites found there for Mo. In cell 2 r²SCAN also started from low sites found there for Mo. The guest replaces no atom, so a slow reaction with the film could end lower. A charge has values only if r²SCAN leaves no loose electron, hole or spin in the film in at least half of the cells, though the film's own bonds may take up or give a pair of electrons. A level under 0 or over the gap lies in a band. Two of the film's atoms count as bonded up to 0.33 Å over their covalent radii's sum, unless both are Si, Ge, B or P and they share two or more N, O or C neighbours. A bond is listed as broken or made only if their distance also changes by over 0.5 Å, and a metal's contacts with metals, Si or Ge aren't listed.", "stablest_charge_at_mid-gap": {"r²SCAN": "+3", "r²SCAN+rVV10": "+3", "PBEsol": "+3", "HSE06": "+3", "DD-PBE0": "+3"}, "its_mean_energy_of_solution_eV": {"from_its_crystal": {"r²SCAN": -4.4, "r²SCAN+rVV10": -4.75, "PBEsol": -4.05}, "from_the_free_atom": {"r²SCAN": -8.33, "r²SCAN+rVV10": -8.96, "PBEsol": -8.79, "HSE06": -8.92, "DD-PBE0": -10.04}}, "references'_moments_μB": {"the_free_atom": {"r²SCAN": 3.0, "r²SCAN+rVV10": 3.0, "PBEsol": 1.0, "HSE06": 1.0, "DD-PBE0": 3.0}}, "mean_charge_levels_over_the_valence_edge_eV": {"r²SCAN": {"+3/+1": 2.98}, "r²SCAN+rVV10": {"+3/+1": 2.96}, "PBEsol": {"+3/+1": 2.6}, "HSE06": {"+3/+1": 3.83}, "DD-PBE0": {"+3/+1": 5.59}}, "methods_agree_on": {"the_stablest_charge": true, "the_sign_from_its_crystal": true, "the_sign_from_the_free_atom": true}, "by_charge": {"+1": {"mean_from_its_crystal_eV": {"r²SCAN": -2.72, "r²SCAN+rVV10": -2.99, "PBEsol": -2.55}, "mean_from_the_free_atom_eV": {"r²SCAN": -6.65, "r²SCAN+rVV10": -7.2, "PBEsol": -7.29, "HSE06": -6.61, "DD-PBE0": -6.86}, "r²SCAN_lowest_sites": {"cell 1": {"from_its_crystal_eV": -2.69, "charge_correction_in_that_eV": 0.22, "film's_bonds_changed": {"broken": {"Na–O": 13, "Si–O": 1}, "made": {"Na–O": 11}}, "neighbours_Å": "O 2.35, O 2.38, O 2.42, O 2.56, O 2.56, O 2.58, O 3.11", "guest's_Bader_charge_e": 2.2, "cell's_moment_μB": 0, "atoms_within_3.6_Å_of_the_guest_xyz": "O 0.65 2.17 0.62; O -2.17 -0.06 0.96; O -1.81 0.84 -1.36; O 0.31 -0.31 2.52; O 1.10 -2.32 0.04; O 0.35 -1.25 -2.23; Si -2.96 0.43 -0.34; O 2.21 1.07 -1.91; Si 0.92 -2.58 -1.55; Na 2.32 1.46 2.05; Na -1.09 2.65 2.08; O 0.35 2.96 -1.93; Na -1.26 0.14 -3.32; Si 0.40 3.55 -0.27"}, "cell 2": {"from_its_crystal_eV": -2.76, "charge_correction_in_that_eV": 0.39, "film's_bonds_changed": {"broken": {"Na–O": 19, "Si–O": 2}, "made": {"Na–O": 21, "Si–O": 1, "Si–Si": 1}}, "neighbours_Å": "O 2.37, O 2.42, O 2.44, O 2.45, O 2.45, O 2.71, O 3.07", "guest's_Bader_charge_e": 2.23, "cell's_moment_μB": 0, "atoms_within_3.6_Å_of_the_guest_xyz": "O 0.58 0.59 -2.22; O -2.11 0.95 0.70; O 2.13 1.03 0.61; O 0.98 -2.07 -0.86; O 0.23 -0.65 2.36; O -1.92 -1.39 -1.31; O 0.55 3.02 0.04; Na 2.88 0.52 -1.45; Na -1.65 2.68 -0.94; Si -1.08 -1.46 2.80; O -1.51 -2.54 1.69; Si 2.11 2.65 0.30; Na -3.08 -1.19 0.82; Si -2.28 1.23 2.30; Na -0.73 -3.46 -0.25; Na 2.73 -0.36 2.28"}}}, "+3": {"mean_from_its_crystal_eV": {"r²SCAN": -4.4, "r²SCAN+rVV10": -4.75, "PBEsol": -4.05}, "mean_from_the_free_atom_eV": {"r²SCAN": -8.33, "r²SCAN+rVV10": -8.96, "PBEsol": -8.79, "HSE06": -8.92, "DD-PBE0": -10.04}, "r²SCAN_lowest_sites": {"cell 1": {"from_its_crystal_eV": -4.27, "charge_correction_in_that_eV": 2.11, "film's_bonds_changed": {"broken": {"Na–O": 14, "Si–O": 1}, "made": {"Na–O": 13, "Si–O": 1}}, "neighbours_Å": "O 2.38, O 2.43, O 2.46, O 2.47, O 2.55, O 2.62, O 3.04", "guest's_Bader_charge_e": 2.24, "cell's_moment_μB": 0, "atoms_within_3.6_Å_of_the_guest_xyz": "O 0.41 0.59 -2.26; O 2.39 0.35 -0.27; O 1.26 0.42 2.08; O -0.44 2.40 0.40; O -1.97 -0.22 1.61; O 1.07 -2.30 0.64; Si 2.64 0.65 1.28; O -1.59 -1.57 -2.06; Si -1.77 0.51 3.01; Si -0.49 3.01 1.88; Na -2.50 -2.39 0.98"}, "cell 2": {"from_its_crystal_eV": -4.53, "charge_correction_in_that_eV": 2.15, "film's_bonds_changed": {"broken": {"Na–O": 28, "Si–O": 1}, "made": {"Na–O": 23, "Si–O": 1}}, "neighbours_Å": "O 2.36, O 2.37, O 2.41, O 2.41, O 2.58, O 2.60", "guest's_Bader_charge_e": 2.24, "cell's_moment_μB": 0, "atoms_within_3.6_Å_of_the_guest_xyz": "O 1.53 -1.06 1.45; O -2.33 0.39 0.01; O -0.70 -2.29 0.27; O -0.25 2.06 1.24; O -0.14 1.12 -2.33; O 1.38 -0.99 -1.96; Si 0.82 0.08 -3.03; Na 1.51 -2.80 -0.38; Na -1.90 2.54 -0.99; Si -3.27 -0.73 -0.69"}}}}, "charges_with_no_value": {"0": "In r²SCAN an electron lies in the film, away from the guest, in most or all of the cells.", "+2": "In r²SCAN an electron lies in the film, away from the guest, in most or all of the cells."}, "run_times": ["the guest's starting places, by geometry alone, 2 runs: 11 to 12 s each on 4 vCPUs (Intel Xeon).", "relaxations with a learned potential, and not DFT, 16 runs (109 atoms): 8 to 55 s each on one shared H100.", "relaxations at each charge, in r²SCAN at the searches' cutoff, in our DFT code, 2 runs (109 atoms): 81 to 86 s each on one H100.", "relaxations at each charge, in r²SCAN at the searches' cutoff, in our DFT code, 6 runs (109 atoms): 49 to 163 s each on 4 vCPUs (AMD EPYC 9755).", "single points in r²SCAN, then r²SCAN+rVV10, then PBEsol, with the search for lower states, in our DFT code, 6 runs (108 to 109 atoms): 43 to 143 s each on 8 vCPUs (AMD EPYC, AMD EPYC 9755).", "single points in HSE06, then DD-PBE0, with the search for lower states, in our DFT code, 2 runs (108 atoms): 13 to 14 s each on one H200.", "relaxations of the film with the guest taken out, in r²SCAN at the searches' cutoff, in our DFT code, 2 runs (108 atoms): 377 to 473 s each on 4 vCPUs (AMD EPYC 9755).", "single points in r²SCAN, with the search for lower states, in our DFT code, 2 runs (108 atoms): 79 to 91 s each on 8 vCPUs (AMD EPYC 9755).", "single points in HSE06, then DD-PBE0, with the search for lower states, in our DFT code, 4 runs (109 atoms): 16 to 30 s each on one H100.", "the free atom in r²SCAN, in our DFT code (1 atoms): 119 s on 8 vCPUs (AMD EPYC).", "the free atom in r²SCAN+rVV10, in our DFT code (1 atoms): 150 s on 8 vCPUs (AMD EPYC).", "the free atom in PBEsol, in our DFT code (1 atoms): 238 s on 8 vCPUs (AMD EPYC).", "the free atom in HSE06, in our DFT code (1 atoms): 66 s on 8 vCPUs (AMD EPYC).", "the free atom in DD-PBE0, in our DFT code (1 atoms): 379 s on 8 vCPUs (AMD EPYC).", "the guest's own crystal, relaxed in r²SCAN, in our DFT code (1 atoms): 37 s on 8 vCPUs (AMD EPYC).", "the guest's own crystal, relaxed in r²SCAN+rVV10, in our DFT code (1 atoms): 22 s on 8 vCPUs (AMD EPYC).", "the guest's own crystal, relaxed in PBEsol, in our DFT code (1 atoms): 11 s on 8 vCPUs (AMD EPYC)."]}